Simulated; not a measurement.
{"material": "amorphous Al₄₉Mg₂₆Si₁₃Y₁₂ oxide", "family": "silicate glasses and oxynitrides", "design": {"base": "Al", "second": "Si", "second_percent": 13, "third": "Y", "third_percent": 12, "fourth": "Mg", "fourth_percent": 26, "nitrogen": 0}, "nominal_atomic_percent": {"Al": 20.12, "Mg": 10.68, "O": 58.93, "Si": 5.34, "Y": 4.93}, "method": "One cell of this glass, which learned potentials quenched from the melt and DFT then relaxed. One cell's values scatter about the glass's. Springs kept the hot anions from pairing. So fast a quench leaves more disorder than a real glass has, and the composition may really crystallise or unmix. VASP then calculated the cells in r²SCAN+rVV10 at one k-point, without spin. A cell counts as relaxed if no force is over 0.15 eV/Å. A learned potential proposes how the ions follow a strain or a field, and directions in which it slides are pinned. That can leave one cell's modulus a fifth too high. The moduli are Voigt's averages, an upper bound. Neighbours are counted within 1.32 times the cation's usual distance to its three nearest anions, and their means are over the cations. The mean bond length averages each kind of bond's median. The formation energy is from the elements' crystals and molecules, whose runs had their own cutoff and k-meshes, with no correction. The electrons' responses are plain r²SCAN's. The spectrum is of independent electrons on a finer mesh, with the empty bands raised by HSE06's shift. Tauc's line is fitted where α is 30,000 to 200,000 per cm, and no gap is given where it ends well below the cells' lowest transitions. The index is at 633 nm, from ε∞ in a finite field, with that spectrum's dispersion.", "check_against_measurements": {"summary": "Against measurements on dense films and bulk glasses of oxides and oxynitrides, this method's mean error, and its root-mean-square error in a change, were: density 1% low and 5% (45 cases); Young's modulus 18% low and 21% (29 cases); index 1% high and 3% (34 cases); dielectric constant κ 3% low and 37% (76 cases); Tauc gap 13% low and 23% (31 cases, and 1 with no value). Over amorphous materials of all sorts, they were 1% high and 2% for 50 bond lengths, and 1% high and 13% for 53 coordination numbers. No formation energy or thermal conductivity was compared.", "properties": {"density": {"bar": "met", "least_change_taken_as_resolved": "12%"}, "Young's modulus": {"bar": "missed, with an error in a change of 21% (23% among films), against a bar of 11% and 64% for predicting no change", "least_change_taken_as_resolved": "26%"}, "refractive index": {"bar": "missed, with an error in a change of 4.1% among films, against a bar of 3.5% and 19% for predicting no change", "least_change_taken_as_resolved": "7%"}, "dielectric constant κ": {"bar": "missed, with an error in a change of 37% (45% among films), against a bar of 15% and 90% for predicting no change", "least_change_taken_as_resolved": "45%"}, "Tauc gap": {"bar": "missed, with an error in a change of 23%, against a bar of 9% and 39% for predicting no change", "least_change_taken_as_resolved": "26%"}, "mean bond length": {"bar": "missed, with an error in a change of 2.7% among films, against a bar of 2% and 22% for predicting no change", "least_change_taken_as_resolved": "4%"}, "mean coordination number": {"bar": "missed, with an error in a change of 13% (15% among films), against a bar of 10% and 69% for predicting no change", "least_change_taken_as_resolved": "17%"}}}, "atoms_in_the_cell": {"Al": 19, "Mg": 10, "O": 58, "Si": 6, "Y": 5}, "density_g_per_cm3": 3.448, "youngs_modulus_gpa": 128.947, "mean_coordination": 4.85, "mean_bond_length_angstrom": 1.934, "formation_energy_ev_per_atom": -3.233, "static_dielectric_constant": 10.45, "refractive_index": 1.711, "tauc_gap_ev": 5.702, "bulk_modulus_gpa": 91.795, "shear_modulus_gpa": 50.932, "electronic_dielectric_constant": 2.881, "hse06_gap_between_levels_at_gamma_ev": 5.532, "failures": [], "structure_from_the_learned_potential": {"cubic_cell_side_angstrom": 10.354, "positions_angstrom": {"Al": [[4.094, 7.745, 3.005], [5.671, 10.193, 4.268], [4.765, 5.391, 0.761], [9.426, 10.075, 0.19], [9.761, 6.933, 0.355], [7.307, 1.331, 0.453], [3.993, 2.167, 4.789], [2.489, 6.586, 8.056], [7.519, 5.976, 5.463], [4.676, 2.738, 9.732], [8.746, 0.982, 5.462], [5.213, 4.806, 3.515], [7.765, 8.865, 5.536], [1.647, 8.49, 4.617], [1.213, 8.916, 1.796], [4.343, 8.179, 6.098], [2.802, 3.214, 1.977], [0.32, 6.117, 5.885], [1.761, 4.683, 10.227]], "Mg": [[1.299, 1.109, 4.051], [9.649, 5.187, 8.236], [2.646, 4.605, 4.417], [7.115, 4.009, 9.082], [2.518, 3.321, 7.301], [9.687, 3.226, 0.37], [5.084, 4.969, 6.571], [4.634, 0.532, 1.782], [9.346, 7.517, 3.118], [8.432, 0.586, 2.762]], "O": [[6.552, 0.775, 1.905], [3.107, 4.835, 1.098], [0.136, 5.411, 10.097], [3.949, 6.023, 3.436], [9.356, 9.695, 5.809], [7.983, 7.405, 4.55], [9.936, 1.974, 6.461], [8.036, 8.312, 7.321], [5.46, 1.557, 5.569], [6.226, 1.943, 9.603], [6.462, 6.4, 6.875], [0.872, 10.164, 0.664], [4.173, 0.701, 3.673], [9.765, 0.703, 8.866], [1.002, 2.768, 8.444], [9.067, 5.367, 6.134], [8.961, 3.293, 8.693], [2.568, 1.262, 5.775], [5.254, 4.412, 9.794], [8.002, 6.0, 8.901], [1.781, 0.036, 8.188], [8.999, 1.455, 0.945], [5.89, 8.916, 5.637], [3.628, 2.144, 8.52], [0.752, 6.771, 7.481], [6.167, 8.006, 9.056], [3.746, 6.689, 6.827], [2.951, 8.415, 1.682], [7.421, 1.014, 7.042], [1.763, 2.979, 3.438], [4.219, 3.382, 3.274], [7.818, 2.65, 5.193], [4.831, 7.14, 0.828], [6.1, 5.152, 2.019], [1.249, 9.624, 3.387], [1.31, 3.165, 0.731], [9.636, 8.379, 9.733], [2.82, 7.666, 9.422], [4.515, 9.684, 0.049], [0.534, 7.165, 4.53], [3.756, 2.102, 0.872], [9.733, 1.448, 3.961], [7.917, 3.972, 0.672], [8.678, 4.833, 3.11], [8.803, 9.223, 1.867], [2.518, 4.946, 8.661], [3.738, 3.716, 5.786], [4.033, 9.643, 7.118], [3.402, 8.259, 4.56], [5.473, 8.854, 2.881], [0.422, 7.366, 1.723], [7.458, 10.352, 4.409], [7.566, 10.107, 9.986], [1.65, 9.16, 6.188], [6.3, 3.536, 7.289], [6.236, 4.985, 4.843], [1.147, 4.621, 5.621], [8.189, 6.616, 1.306]], "Si": [[7.772, 5.085, 1.808], [7.18, 7.163, 8.129], [3.759, 8.251, 0.212], [6.698, 2.321, 6.319], [2.594, 10.344, 6.823], [9.916, 2.119, 8.058]], "Y": [[6.817, 8.593, 1.054], [9.768, 3.552, 4.574], [10.254, 9.087, 7.7], [6.042, 10.183, 8.34], [1.99, 1.326, 9.852]]}}, "structure_relaxed_by_dft": {"cubic_cell_side_angstrom": 10.341, "positions_angstrom": {"Al": [[4.103, 7.742, 2.998], [5.662, 10.208, 4.267], [4.758, 5.388, 0.759], [9.41, 10.065, 0.189], [9.739, 6.911, 0.354], [7.303, 1.366, 0.464], [3.974, 2.173, 4.772], [2.49, 6.575, 8.046], [7.507, 5.964, 5.461], [4.67, 2.743, 9.71], [8.742, 0.976, 5.453], [5.21, 4.79, 3.514], [7.751, 8.856, 5.527], [1.651, 8.47, 4.612], [1.212, 8.89, 1.784], [4.345, 8.173, 6.088], [2.801, 3.215, 1.977], [0.319, 6.104, 5.892], [1.762, 4.671, 10.213]], "Mg": [[1.304, 1.09, 4.041], [9.637, 5.167, 8.225], [2.641, 4.627, 4.418], [7.103, 4.008, 9.063], [2.5, 3.309, 7.282], [9.687, 3.232, 0.367], [5.07, 4.966, 6.57], [4.642, 0.551, 1.781], [9.344, 7.538, 3.125], [8.423, 0.603, 2.759]], "O": [[6.546, 0.847, 1.929], [3.102, 4.836, 1.098], [0.129, 5.386, 10.09], [3.959, 6.021, 3.426], [9.349, 9.675, 5.796], [7.978, 7.388, 4.544], [9.938, 1.963, 6.451], [8.038, 8.283, 7.302], [5.452, 1.554, 5.535], [6.217, 1.949, 9.59], [6.447, 6.39, 6.872], [0.873, 10.136, 0.65], [4.143, 0.702, 3.662], [9.739, 0.687, 8.851], [0.994, 2.768, 8.453], [9.054, 5.362, 6.137], [8.937, 3.285, 8.67], [2.563, 1.275, 5.773], [5.245, 4.416, 9.772], [7.995, 5.987, 8.894], [1.769, 0.044, 8.18], [9.005, 1.458, 0.937], [5.883, 8.902, 5.614], [3.629, 2.128, 8.496], [0.751, 6.763, 7.482], [6.164, 8.009, 9.052], [3.74, 6.684, 6.813], [2.951, 8.4, 1.681], [7.404, 1.006, 7.034], [1.765, 2.974, 3.441], [4.213, 3.373, 3.266], [7.814, 2.644, 5.188], [4.837, 7.136, 0.825], [6.092, 5.127, 2.014], [1.228, 9.593, 3.379], [1.316, 3.159, 0.741], [9.597, 8.359, 9.728], [2.817, 7.66, 9.408], [4.505, 9.69, 0.05], [0.542, 7.139, 4.529], [3.758, 2.11, 0.865], [9.731, 1.443, 3.951], [7.904, 3.949, 0.66], [8.67, 4.794, 3.099], [8.799, 9.218, 1.874], [2.518, 4.935, 8.65], [3.736, 3.719, 5.775], [4.033, 9.637, 7.106], [3.406, 8.254, 4.551], [5.471, 8.867, 2.864], [0.417, 7.341, 1.721], [7.454, 10.341, 4.402], [7.547, 10.111, 9.999], [1.651, 9.154, 6.174], [6.276, 3.528, 7.28], [6.228, 4.974, 4.842], [1.152, 4.606, 5.646], [8.175, 6.595, 1.306]], "Si": [[7.758, 5.062, 1.801], [7.171, 7.154, 8.124], [3.76, 8.247, 0.211], [6.685, 2.316, 6.306], [2.59, 10.34, 6.819], [9.898, 2.107, 8.05]], "Y": [[6.825, 8.574, 1.054], [9.771, 3.537, 4.575], [10.232, 9.072, 7.694], [6.012, 10.195, 8.361], [1.995, 1.315, 9.849]]}}, "run_times": ["melt and quench on the learned potential PET-MAD-S 1.6 (with VASP's single points, to correct its pressure), 6 runs (97 to 102 atoms): 5,836 to 8,168 s each on 4 vCPUs (AMD EPYC).", "r²SCAN+rVV10 relaxation in VASP, 6 runs (97 to 102 atoms): 218 to 480 s each on 16 vCPUs (AMD EPYC, Intel Xeon).", "r²SCAN response to a field in VASP, 4 runs (97 to 102 atoms): 741 to 1,125 s each on 16 vCPUs (AMD EPYC, Intel Xeon).", "r²SCAN+rVV10 force constants in VASP, 4 runs (97 to 102 atoms): 361 to 935 s each on 16 vCPUs (AMD EPYC, Intel Xeon).", "r²SCAN+rVV10 elastic constants in VASP, 6 runs (97 to 102 atoms): 665 to 1,577 s each on 16 vCPUs (AMD EPYC, Intel Xeon).", "HSE06 levels in VASP, 4 runs (97 to 102 atoms): 111 to 201 s each on 16 vCPUs (Intel Xeon).", "r²SCAN optical spectrum in VASP, 4 runs (97 to 102 atoms): 427 to 629 s each on 16 vCPUs (AMD EPYC, Intel Xeon)."]}